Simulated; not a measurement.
{"formula": "Sr2IrPtIn4", "space_group": "Amm2", "property": "Bader charges", "method": {"name": "r²SCAN, with Bader's analysis of the density", "program": "our DFT code", "known_error": "In our tests on over 100 crystals, our DFT code's and VASP's mean charges of an element differed by 0.01 e in the median, and by about 0.3 e at most, in perchlorates, where our DFT code's match a calculation with all the electrons."}, "notes": ["A Bader charge is not an oxidation state: in a salt it's usually smaller, and in an alloy it also counts how the atoms share the space.", "Our own script averages the atoms' charges, and gives any maximum of the density on a bond between two like atoms of a non-metal or metalloid to those atoms.", "Electrons between the atoms, as in an electride, count as an atom's unless the density has a maximum there.", "The values leave out spin–orbit coupling."], "structure": {"cell": {"a": 7.989, "b": 4.446, "c": 11.006}, "sites": [["Sr", "2a", 0, 0, 0], ["Sr", "2b", 0.5, 0, 0.1201], ["Ir", "2a", 0, 0, 0.2788], ["Pt", "2b", 0.5, 0, 0.8401], ["In", "4c", 0.193, 0, 0.7157], ["In", "4c", 0.3011, 0, 0.4042]], "relaxed_in": "r²SCAN", "starting_structure": "a calculated one from the Open Quantum Materials Database"}, "values": {"mean_charges_e": {"Sr": 1.37, "Ir": -1.54, "Pt": -1.51, "In": 0.08}, "mean_basin_volumes_Å3": {"Sr": 19.4, "Ir": 27.9, "Pt": 28.0, "In": 25.2}}, "ground_state": {"method": "r²SCAN", "program": "our DFT code", "energy_above_hull_meV_per_atom": 0, "magnetic_order": "none"}, "run_times": {"this_property": ["Our DFT code, r²SCAN single point with Bader charges (8 atoms, 480 k-points): 50 s on 4 vCPUs (AMD EPYC)."]}}